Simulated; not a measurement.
{"formula": "Nd3SbO7", "space_group": "Cmcm", "property": "dielectric response", "method": {"name": "r²SCAN perturbation theory, at 0 K", "program": "our DFT code", "known_error": "In our tests against measurements, in r²SCAN, electronic permittivities of main-group and closed-shell compounds were typically 4% too high (65 crystals); in oxides with 4f in the core, three electronic ones were within 7%."}, "notes": ["The indices and the reflectance, at normal incidence, hold well below the gap and above the vibrations, and the polarisability is by Clausius and Mossotti's relation. A single permittivity is a mean over directions, and the single index and the reflectance follow from the mean electronic permittivity. The principal indices are listed lowest first, and the birefringence is their spread.", "Tensors have x along a and y in the plane of a and b, and a Born tensor is that of the atom at its site's listed position, with a row for each direction of the field. An element's sites are numbered in the structure's order.", "The listed frequencies are harmonic, at Γ and transverse, with each degenerate set given once, and a negative one is imaginary. Stability away from Γ wasn't calculated.", "The values leave out spin–orbit coupling.", "The remaining notes are on the crystal's structure and ground state.", "Nd is calculated as trivalent, with its 4f electrons held in the core, so their moment and levels are left out. Its PAW file is pslibrary's, regenerated with an added f projector that was set by agreement with VASP.", "The gap in r²SCAN is usually too narrow, but the 4f levels that are left out, above all Pr's and Tb's, can really lie inside a wide gap, and make the real one narrower still.", "The ground state's values with spin–orbit coupling are our DFT code's without it, plus the changes that VASP finds in r²SCAN, since our DFT code can't add it with our PAW files that hold 4f electrons in the core."], "values": {"static_permittivity": null, "electronic_permittivity": 4.14, "ionic_permittivity": null, "refractive_index": 2.04, "principal_refractive_indices": [2.018, 2.042, 2.047], "birefringence": 0.029, "reflectance_below_the_gap": 0.116, "electronic_polarisability_Å3_per_formula_unit": 19.3, "static_permittivity_tensor": null, "electronic_permittivity_tensor": [[4.17, 0, 0], [0, 4.07, 0], [0, 0, 4.19]], "born_charges_e": [{"site": "Nd1", "mean": 4.14, "tensor": [[3.93, 0, 0], [0, 3.78, 0.14], [0, 0.22, 4.71]]}, {"site": "Nd2", "mean": 4.04, "tensor": [[4.31, 0.42, 0], [0.33, 3.9, 0], [0, 0, 3.9]]}, {"site": "Sb", "mean": 4.83, "tensor": [[4.66, 0, 0], [0, 4.9, -0.06], [0, -0.62, 4.94]]}, {"site": "O1", "mean": -2.32, "tensor": [[-2.07, 0, 0], [0, -1.6, 0], [0, 0, -3.29]]}, {"site": "O2", "mean": -2.77, "tensor": [[-2.79, -0.08, 0], [0.1, -2.91, 0], [0, 0, -2.61]]}, {"site": "O3", "mean": -2.3, "tensor": [[-2.39, 0.45, -0.15], [0.43, -2.27, 0.08], [-0.21, 0.1, -2.23]]}], "infrared_active_frequencies_cm-1": [-28, -26, 92, 108, 128, 134, 142, 152, 172, 192, 207, 256, 257, 286, 293, 293, 323, 356, 363, 374, 385, 446, 456, 509, 518, 584, 601, 613, 698], "permittivity_that_each_adds": null, "other_optical_frequencies_cm-1": [83, 96, 107, 113, 126, 133, 135, 171, 175, 176, 191, 236, 251, 265, 336, 337, 337, 340, 345, 373, 377, 384, 402, 419, 449, 465, 492, 531, 562, 578, 585, 632, 678, 758], "highest_polar_longitudinal_frequency_cm-1": 732}, "structure": {"cell": {"a": 10.939, "b": 7.546, "c": 7.664}, "sites": [["Nd", "4a", 0, 0, 0], ["Nd", "8g", 0.2267, 0.2939, 0.25], ["Sb", "4b", 0, 0.5, 0], ["O", "4c", 0, 0.4206, 0.25], ["O", "8g", 0.1317, 0.0212, 0.25], ["O", "16h", 0.1258, 0.3144, 0.5345]], "relaxed_in": "r²SCAN", "starting_structure": "a calculated one from the Materials Project"}, "ground_state": {"method": "r²SCAN", "program": "our DFT code", "energy_above_hull_meV_per_atom": 0, "magnetic_order_without_4f_moments": "none"}, "notes_on_the_results": {"notes": ["The static permittivity is too unsure to count as a result. A vibration at Γ is imaginary, at 28i cm⁻¹, so in r²SCAN the crystal would distort, unless zero-point motion or heat holds it. The ions' response holds only at a minimum. Moving the atoms along the vibration at 28i cm⁻¹ would lower the space group to Amm2. From the electrons and the real vibrations alone, the static permittivity would be 17.9 along a, 16.4 along b and 17.2 along c, with a mean of 17.2. That leaves out a polar vibration that came out imaginary or at zero, so a real crystal's value may be far higher for a field along that vibration's dipole.", "The lowest optical vibration's kinetic energy is 78% Nd and 15% O, and the highest one's 100% O.", "By site, the lowest vibration's kinetic energy is 66% Nd1, 13% O3 and 12% Nd2.", "The structure's symmetry forbids piezoelectricity."]}, "run_times": {"this_property": ["Our DFT code, r²SCAN DFPT Γ-point phonons, permittivity and Born charges with their ground state (22 atoms, 36 k-points, 144-point k-mesh for the field's response in a reduced basis): 6.2 min on 16 vCPUs (AMD EPYC)."]}}